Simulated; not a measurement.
{"material": "amorphous SiO₂/largely crystalline HfO₂ with an oxide layer of 50% Dy and 50% La, at 3.6×10¹⁴ cations/cm²", "family": "thinner and thicker dipole layers between amorphous silica and largely crystalline hafnia", "design": {"dopant": "La", "codopant": "Dy", "share": 50, "cations": 4}, "added_cations_1e14_per_cm2": {"Dy": 1.81, "La": 1.81}, "method": "Learned potentials made this structure. NEP89 quenched the two films, and PET-MAD relaxed them, and then, with every mass set to 25 u, melted the middle of the stack at 5000 K, held it at 3200 K for 4.5 ps, cooled it to 1400 K in 9 ps and then to 100 K, and relaxed it. r²SCAN in our DFT code at 500 eV (PAW, Γ point, dipole correction) then relaxed it for up to 12 steps, towards 0.12 eV/Å. Atoms tagged 0 stayed where the potentials put them, and those tagged 2 moved as one body. The undoped stacks' and crystalline oxides' values were calculated beforehand in our DFT code, with the same PAW files. A threshold shift is the vacuum step of a blank, which is the same stack with a layer of HfO₂, less this stack's. The learned potential is poor for open 4f shells, so it melted Y in place of Dy, and only the DFT relaxation tells the two apart. There Dy is trivalent, with its 4f electrons held in the core, so their levels are left out of the gap. The blank's layer has as many cations as this one. What HSE06 adds to the blank is taken from a blank with eight. No cell was tested for whether bonds still join the silica to the hafnia.", "check_against_measurements": "At this dose the method failed its check. With La, Al and Y, mean shifts from the blank were 0.165 V off, where predicting no shift gives 0.166, though the three came out in the measured order. From the stack with no layer, which wasn't the check's zero, they were 0.05 V off. The measured values were interpolated or scaled from other doses, and the other elements and quantities are unchecked at this one. Measured with Dy alone, in other stacks: about −0.25 V from a 1 nm cap, of which an unknown share reached the interface (Van Elshocht et al., Journal of Vacuum Science and Technology B 27, 209, 2009). Measured with La alone, in other stacks: −55 mV for each 10¹⁴/cm² (Suarez-Segovia et al., IEEE Electron Device Letters), and −0.35 V from a cap of unknown dose (Sato et al., VLSI Symposium 2008).", "limits": "There is no silicon channel, gate metal or fixed charge, and the layer was put at the interface by hand. The potentials have no explicit long-range electrostatics. PET-MAD's energies favour large dipoles more than r²SCAN's do, so it probably exaggerates differences between layers. The slab's free faces can set its gap. The melt's height is fixed by an assumed volume for each oxide, which the added thickness mostly repeats.", "note": "This is one small glass. Its step scatters from glass to glass by 0.6 to 1.2 V, depending on the layer, so only the mean of many is a prediction. A state's shares are as our DFT code divides it among the atoms, and another division would give other shares.", "caution": "Some of these results are doubtful; see the notes after them.", "zero_of_the_shifts": "The blank only adds HfO₂ to HfO₂, which should shift nothing, yet its vacuum step lies 0.21 ± 0.05 V from that of the stack with no layer, for an unknown cause. So the zero of these shifts is unsure by about that much, and those from the blank were mostly more negative than the measured ones.", "threshold_shift_of_all_cells_V": {"mean": -0.312, "standard_error": 0.072, "cells": 128, "mean_from_the_stack_with_no_layer": -0.099}, "r2SCAN": {"vacuum_step_hafnia_less_silica_eV": -1.007, "slab_gap_eV": 4.11, "highest_filled_state_shares": {"O": 0.95, "Si": 0.0, "Hf": 0.02, "La": 0.01, "Dy": 0.01}, "lowest_empty_state_shares": {"O": 0.39, "Si": 0.0, "Hf": 0.6, "La": 0.01, "Dy": 0.0}, "threshold_shift_V": -0.525, "largest_force_left_eV_per_angstrom": 0.109, "dopants": {"Dy": {"effective_coordination_number": 5.11, "oxygen_bond_angstrom": 2.246, "share_of_its_oxygens_on_Si": 0.33, "share_of_its_oxygens_on_Hf": 0.67}, "La": {"effective_coordination_number": 5.64, "oxygen_bond_angstrom": 2.437, "share_of_its_oxygens_on_Si": 0.15, "share_of_its_oxygens_on_Hf": 0.92}}, "Si_O_Si_bridges": 45, "oxygens_on_one_Si": 6, "O_O_bonds": 0}, "structure_from_the_learned_potentials": {"cell_angstrom": [10.5, 10.5, 28.0], "elements": "O O O O O O Si O Si Si Si O O O O O Si Si Si O O O O O O Si Si Si O O O Si O O O O Si O O O O Si O O O O Si Si O O Si Si O O Si O O O O O Si Si Si Si O O O Si O O O Si O O Hf O O Hf Hf Hf O O O Hf O O O O Hf O O O Hf O O Hf O O O O Hf O Hf O O Hf O O O O O O Hf Hf Hf O Hf Hf O O O Hf Hf O Hf O O O Hf O Hf O O O O O O O O Hf Hf O O Hf O La La O O O Dy Dy O O", "tags": "0100011001001011101011011001110111101000011011110111000011000001101010102222111211211221221221212221112212222111221111111222111212112121212222111111111111", "positions_angstrom": [[2.609, 7.785, 8.189], [5.152, 4.95, 16.824], [5.663, 5.964, 8.406], [4.306, 8.141, 6.241], [8.296, 1.01, 6.078], [8.551, 7.864, 13.34], [7.946, 0.284, 11.097], [8.242, 5.737, 7.401], [5.286, 4.387, 8.34], [8.525, 5.328, 10.465], [10.488, 8.053, 6.355], [6.395, 3.799, 7.331], [3.164, 2.942, 11.253], [2.153, 3.563, 5.621], [5.259, 3.712, 9.778], [1.181, 9.795, 9.437], [1.92, 3.881, 11.668], [8.825, 5.439, 5.915], [1.304, 8.197, 9.064], [3.838, 4.085, 7.678], [4.678, 1.168, 10.05], [3.217, 7.628, 12.727], [0.274, 1.742, 5.911], [7.904, 1.893, 11.26], [1.857, 9.794, 17.103], [6.728, 1.001, 6.408], [0.624, 3.317, 6.155], [4.626, 7.082, 13.56], [7.827, 6.588, 9.691], [9.447, 10.399, 10.63], [6.477, 1.127, 8.036], [5.682, 0.283, 9.146], [1.177, 3.088, 12.854], [6.85, 10.178, 10.075], [5.574, 2.7, 12.103], [6.797, 8.0, 7.425], [0.227, 3.511, 9.28], [1.538, 8.068, 5.837], [9.853, 0.628, 8.105], [2.889, 5.972, 6.166], [6.051, 10.086, 5.984], [1.903, 6.916, 12.012], [0.428, 1.975, 9.842], [4.785, 4.361, 5.261], [5.764, 8.048, 12.842], [1.212, 4.294, 10.268], [4.634, 2.618, 10.779], [0.018, 0.434, 9.537], [9.567, 6.902, 5.617], [9.285, 4.225, 9.537], [7.11, 8.779, 13.309], [9.603, 6.571, 13.027], [9.976, 4.324, 5.585], [4.895, 9.647, 8.306], [7.15, 6.618, 8.218], [6.222, 2.207, 5.424], [0.633, 7.292, 13.021], [1.513, 7.452, 10.517], [7.487, 4.775, 5.152], [0.604, 3.731, 7.709], [3.409, 4.463, 6.144], [5.507, 8.925, 6.987], [6.265, 3.812, 5.71], [7.169, 3.108, 12.062], [4.228, 7.536, 15.096], [0.049, 7.833, 8.007], [7.506, 3.282, 13.596], [2.859, 7.511, 6.606], [9.523, 6.067, 11.493], [9.984, 9.557, 6.006], [7.554, 10.08, 12.482], [9.77, 0.587, 6.498], [8.886, 3.65, 20.834], [1.893, 8.901, 20.841], [7.136, 10.315, 21.319], [3.636, 1.255, 22.848], [1.526, 1.888, 17.787], [1.72, 2.745, 14.767], [2.132, 3.597, 18.73], [5.388, 2.402, 22.422], [3.733, 4.861, 19.3], [9.307, 5.482, 14.102], [3.641, 8.946, 22.799], [3.622, 6.362, 16.738], [3.968, 2.561, 18.185], [1.889, 6.179, 21.031], [7.139, 6.506, 22.843], [0.183, 4.421, 19.034], [7.137, 5.064, 21.318], [1.888, 3.651, 20.837], [0.05, 9.685, 15.186], [5.391, 3.648, 20.835], [3.637, 10.314, 21.323], [8.982, 4.654, 17.051], [8.887, 8.899, 20.837], [7.181, 1.016, 17.432], [0.139, 6.505, 22.846], [5.386, 0.927, 21.034], [7.138, 1.256, 22.844], [6.964, 2.403, 16.034], [0.326, 5.758, 16.916], [9.34, 7.211, 16.512], [8.887, 2.402, 22.419], [3.639, 3.697, 22.793], [3.623, 7.72, 18.171], [1.89, 7.65, 22.424], [1.888, 0.929, 21.033], [0.137, 1.257, 22.846], [3.64, 6.504, 22.844], [6.857, 2.491, 18.751], [1.76, 7.053, 16.019], [7.192, 4.978, 19.215], [0.138, 10.316, 21.322], [3.638, 5.064, 21.318], [8.728, 3.615, 18.709], [0.659, 4.248, 15.552], [3.339, 0.835, 17.327], [5.448, 3.99, 18.613], [6.473, 7.684, 17.986], [0.196, 9.988, 19.094], [5.114, 5.585, 13.581], [5.389, 7.651, 22.419], [1.888, 2.402, 22.422], [0.137, 8.947, 22.797], [5.329, 9.05, 18.667], [7.036, 10.103, 19.187], [9.154, 1.826, 17.876], [8.888, 0.926, 21.031], [1.733, 8.656, 18.777], [5.386, 8.899, 20.835], [8.898, 8.721, 15.436], [2.754, 0.926, 15.374], [5.389, 6.176, 21.029], [3.484, 10.159, 19.162], [7.135, 8.948, 22.794], [3.467, 3.527, 14.919], [7.138, 3.699, 22.796], [0.48, 7.146, 18.566], [0.135, 3.698, 22.793], [0.138, 5.066, 21.319], [8.888, 7.651, 22.422], [8.889, 6.178, 21.032], [8.648, 9.988, 16.981], [0.051, 0.558, 17.019], [2.23, 5.009, 17.369], [8.581, 7.95, 18.7], [2.16, 8.996, 14.808], [5.276, 0.054, 17.205], [7.408, 4.494, 11.269], [10.424, 1.762, 15.413], [5.508, 3.809, 14.805], [9.031, 3.504, 15.176], [7.039, 9.197, 14.847], [2.319, 5.375, 12.161]]}, "structure_after_r2SCAN": {"cell_angstrom": [10.5, 10.5, 28.0], "elements": "O O O O O O Si O Si Si Si O O O O O Si Si Si O O O O O O Si Si Si O O O Si O O O O Si O O O O Si O O O O Si Si O O Si Si O O Si O O O O O Si Si Si Si O O O Si O O O Si O O Hf O O Hf Hf Hf O O O Hf O O O O Hf O O O Hf O O Hf O O O O Hf O Hf O O Hf O O O O O O Hf Hf Hf O Hf Hf O O O Hf Hf O Hf O O O Hf O Hf O O O O O O O O Hf Hf O O Hf O La La O O O Dy Dy O O", "tags": "0100011001001011101011011001110111101000011011110111000011000001101010102222111211211221221221212221112212222111221111111222111212112121212222111111111111", "positions_angstrom": [[2.609, 7.785, 8.189], [5.35, 5.194, 16.83], [5.663, 5.964, 8.406], [4.306, 8.141, 6.241], [8.296, 1.01, 6.078], [8.704, 8.003, 13.341], [8.008, 0.326, 11.08], [8.242, 5.737, 7.401], [5.286, 4.387, 8.34], [8.566, 5.372, 10.479], [10.488, 8.053, 6.355], [6.395, 3.799, 7.331], [3.25, 2.97, 11.28], [2.153, 3.563, 5.621], [5.301, 3.701, 9.766], [1.219, 9.826, 9.386], [2.037, 3.961, 11.66], [8.825, 5.439, 5.915], [1.313, 8.22, 9.055], [3.838, 4.085, 7.678], [4.724, 1.161, 10.081], [3.329, 7.739, 12.683], [0.274, 1.742, 5.911], [7.986, 1.937, 11.221], [2.067, 10.028, 17.127], [6.728, 1.001, 6.408], [0.624, 3.317, 6.155], [4.749, 7.206, 13.509], [7.848, 6.608, 9.68], [9.501, 10.408, 10.616], [6.477, 1.127, 8.036], [5.708, 0.272, 9.158], [1.306, 3.232, 12.895], [6.904, 10.192, 10.072], [5.676, 2.703, 12.103], [6.797, 8.0, 7.425], [0.282, 3.539, 9.296], [1.538, 8.068, 5.837], [9.853, 0.628, 8.105], [2.889, 5.972, 6.166], [6.051, 10.086, 5.984], [2.01, 7.002, 11.998], [0.468, 1.994, 9.829], [4.785, 4.361, 5.261], [5.908, 8.151, 12.804], [1.313, 4.306, 10.25], [4.716, 2.621, 10.802], [0.055, 0.459, 9.52], [9.567, 6.902, 5.617], [9.364, 4.286, 9.563], [7.238, 8.873, 13.327], [9.709, 6.683, 13.027], [9.976, 4.324, 5.585], [4.895, 9.647, 8.306], [7.15, 6.618, 8.218], [6.222, 2.207, 5.424], [0.745, 7.359, 12.997], [1.549, 7.499, 10.506], [7.487, 4.775, 5.152], [0.604, 3.731, 7.709], [3.409, 4.463, 6.144], [5.507, 8.925, 6.987], [6.265, 3.812, 5.71], [7.263, 3.138, 12.07], [4.406, 7.696, 15.042], [0.049, 7.833, 8.007], [7.654, 3.346, 13.588], [2.859, 7.511, 6.606], [9.548, 6.125, 11.516], [9.984, 9.557, 6.006], [7.649, 10.182, 12.496], [9.77, 0.587, 6.498], [9.102, 3.926, 20.868], [2.11, 9.178, 20.875], [7.353, 10.591, 21.353], [3.853, 1.532, 22.882], [1.739, 2.139, 17.801], [1.906, 2.953, 14.8], [2.339, 3.858, 18.76], [5.604, 2.678, 22.456], [3.944, 5.132, 19.324], [9.434, 5.633, 14.15], [3.858, 9.223, 22.833], [3.805, 6.593, 16.734], [4.173, 2.827, 18.195], [2.106, 6.456, 21.065], [7.356, 6.782, 22.877], [0.392, 4.656, 19.071], [7.354, 5.341, 21.352], [2.105, 3.928, 20.871], [0.256, 9.896, 15.156], [5.608, 3.924, 20.869], [3.854, 10.59, 21.356], [9.192, 4.879, 17.056], [9.104, 9.175, 20.871], [7.397, 1.275, 17.487], [0.356, 6.782, 22.88], [5.603, 1.204, 21.068], [7.355, 1.533, 22.878], [7.161, 2.666, 16.096], [0.521, 5.999, 16.879], [9.569, 7.485, 16.498], [9.104, 2.679, 22.453], [3.856, 3.973, 22.827], [3.842, 8.001, 18.124], [2.107, 7.927, 22.457], [2.105, 1.205, 21.067], [0.354, 1.533, 22.88], [3.857, 6.78, 22.878], [7.063, 2.751, 18.792], [1.971, 7.265, 15.974], [7.407, 5.23, 19.244], [0.355, 10.592, 21.356], [3.855, 5.341, 21.351], [8.94, 3.878, 18.736], [0.86, 4.464, 15.558], [3.55, 1.086, 17.358], [5.657, 4.255, 18.645], [6.72, 7.943, 18.073], [0.397, 10.208, 19.102], [5.216, 5.704, 13.511], [5.606, 7.928, 22.453], [2.105, 2.678, 22.455], [0.354, 9.224, 22.831], [5.557, 9.308, 18.696], [7.26, 10.382, 19.218], [9.366, 2.074, 17.902], [9.105, 1.202, 21.065], [1.972, 8.908, 18.811], [5.603, 9.176, 20.868], [9.082, 8.967, 15.416], [2.942, 1.12, 15.399], [5.606, 6.453, 21.063], [3.693, 10.418, 19.188], [7.352, 9.224, 22.828], [3.667, 3.698, 15.0], [7.355, 3.975, 22.829], [0.733, 7.394, 18.549], [0.352, 3.975, 22.826], [0.355, 5.343, 21.353], [9.106, 7.928, 22.456], [9.106, 6.454, 21.065], [8.847, 10.24, 16.952], [0.264, 0.79, 17.044], [2.419, 5.259, 17.39], [8.858, 8.281, 18.717], [2.376, 9.237, 14.808], [5.495, 0.312, 17.246], [7.45, 4.521, 11.254], [10.624, 1.977, 15.444], [5.701, 4.046, 14.86], [9.203, 3.677, 15.193], [7.167, 9.303, 14.857], [2.458, 5.467, 12.093]]}, "notes_on_the_results": {"known_limit": "Where our DFT code holds a lanthanide's 4f shell in the core, it uses pslibrary's PAW files with an added f projector. That projector was set by agreement with VASP, so a repeat in VASP isn't wholly independent. "}, "run_times": ["melt and quench of 2 cells with the learned potential PET-MAD, 64 runs (154 atoms): 1,974 to 5,751 s each on 4 vCPUs (AMD EPYC, Intel Xeon).", "r²SCAN relaxation in our DFT code, 128 runs (154 atoms): 101 to 719 s each on 16 vCPUs (AMD EPYC, Intel Xeon).", "HSE06 single point in our DFT code, 4 runs (154 atoms): 476 to 935 s each on 16 vCPUs (AMD EPYC, Intel Xeon)."]}